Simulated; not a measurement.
{"material": "amorphous SiO₂/largely crystalline HfO₂ with an oxide layer of 50% Ga and 50% Sn, at 3.6×10¹⁴ cations/cm²", "family": "thinner and thicker dipole layers between amorphous silica and largely crystalline hafnia", "design": {"dopant": "Sn", "codopant": "Ga", "share": 50, "cations": 4}, "added_cations_1e14_per_cm2": {"Ga": 1.81, "Sn": 1.81}, "method": "Learned potentials made this structure. NEP89 quenched the two films, and PET-MAD relaxed them, and then, with every mass set to 25 u, melted the middle of the stack at 5000 K, held it at 3200 K for 4.5 ps, cooled it to 1400 K in 9 ps and then to 100 K, and relaxed it. r²SCAN at 500 eV (PAW, Γ point, dipole correction) then relaxed it for up to 12 steps, towards 0.12 eV/Å. Atoms tagged 0 stayed where the potentials put them, and those tagged 2 moved as one body. The undoped stacks' and crystalline oxides' values were calculated beforehand in the DFT code, with the same PAW files. A threshold shift is the vacuum step of a blank, which is the same stack with a layer of HfO₂, less this stack's. The blank's layer has as many cations as this one. What HSE06 adds to the blank is taken from a blank with eight. No cell was tested for whether bonds still join the silica to the hafnia.", "check_against_measurements": "At this dose the method failed its check. With La, Al and Y, mean shifts from the blank were 0.165 V off, where predicting no shift gives 0.166, though the three came out in the measured order. From the stack with no layer, which wasn't the check's zero, they were 0.05 V off. The measured values were interpolated or scaled from other doses, and the other elements and quantities are unchecked at this one. No measured shift was compared for Ga. No measured shift was compared for Sn.", "limits": "There is no silicon channel, gate metal or fixed charge, and the layer was put at the interface by hand. The potentials have no explicit long-range electrostatics. PET-MAD's energies favour large dipoles more than r²SCAN's do, so it probably exaggerates differences between layers. The slab's free faces can set its gap. The melt's height is fixed by an assumed volume for each oxide, which the added thickness mostly repeats.", "note": "This is one small glass. Its step scatters from glass to glass by 0.6 to 1.2 V, depending on the layer, so only the mean of many is a prediction. A state's shares are as the DFT code divides it among the atoms, and another division would give other shares.", "zero_of_the_shifts": "The blank only adds HfO₂ to HfO₂, which should shift nothing, yet its vacuum step lies 0.21 ± 0.05 V from that of the stack with no layer, for an unknown cause. So the zero of these shifts is unsure by about that much, and those from the blank were mostly more negative than the measured ones.", "threshold_shift_of_all_cells_V": {"mean": 0.028, "standard_error": 0.079, "cells": 119, "mean_from_the_stack_with_no_layer": 0.277}, "left_out_of_the_mean_because": "the gap was under 0.2 eV", "r2SCAN": {"vacuum_step_hafnia_less_silica_eV": 0.429, "slab_gap_eV": 0.06, "highest_filled_state_shares": {"O": 0.96, "Si": 0.0, "Hf": 0.04, "Ga": 0.0, "Sn": 0.0}, "lowest_empty_state_shares": {"O": 0.56, "Si": 0.02, "Hf": 0.01, "Ga": 0.0, "Sn": 0.41}, "threshold_shift_V": -1.7, "largest_force_left_eV_per_angstrom": 1.892, "dopants": {"Ga": {"effective_coordination_number": 3.4, "oxygen_bond_angstrom": 1.847, "share_of_its_oxygens_on_Si": 0.14, "share_of_its_oxygens_on_Hf": 0.86}, "Sn": {"effective_coordination_number": 3.81, "oxygen_bond_angstrom": 1.993, "share_of_its_oxygens_on_Si": 0.57, "share_of_its_oxygens_on_Hf": 0.43}}, "Si_O_Si_bridges": 38, "oxygens_on_one_Si": 20, "O_O_bonds": 0}, "structure_from_the_learned_potentials": {"cell_angstrom": [10.5, 10.5, 28.0], "elements": "O O Si Si O O O O O Si O O O Si Si Si O O Si O Si O O Si O Si O Si O O O O O O O Si Si O Si O Si Si Si O O O Si Si O Si O O O O Si O O Si O O O O O O Si O O O O O Si O Hf O O O O Hf Hf Hf O O O O O Hf O Hf O Hf O O O O Hf Hf O O Hf O O O Hf Hf Hf O O O O Hf O O Hf O O Hf Hf O O O O O O O O Hf O Hf O O O O Hf O O O Hf Hf O Hf O O Hf O O O Ga O Sn O Ga O O Sn O", "tags": "01011100010100111110101100111011011000000010000101000001101110110101001122121222111121212111222212121112122211222112112212211112111212212221121211111111111", "positions_angstrom": [[4.548, 9.423, 6.334], [9.901, 3.48, 9.355], [1.286, 8.733, 8.943], [0.564, 2.444, 9.853], [2.395, 2.253, 14.346], [3.67, 1.291, 10.759], [8.358, 1.677, 8.504], [8.595, 7.397, 7.797], [8.01, 4.345, 7.609], [4.475, 5.411, 10.097], [7.079, 8.586, 5.844], [0.185, 1.323, 10.961], [4.397, 6.359, 8.72], [4.321, 5.8, 7.224], [3.682, 0.208, 11.96], [1.594, 3.613, 14.28], [8.92, 8.719, 10.11], [8.934, 3.975, 11.74], [9.414, 5.488, 11.388], [0.946, 1.65, 8.486], [9.333, 7.42, 9.261], [2.76, 8.645, 8.255], [5.979, 1.45, 9.75], [0.606, 7.475, 17.782], [8.089, 6.135, 5.618], [7.242, 4.876, 6.264], [4.494, 9.337, 11.819], [4.523, 2.212, 9.742], [4.88, 3.864, 12.878], [6.336, 0.711, 5.362], [2.09, 0.047, 12.484], [3.044, 5.599, 10.812], [6.229, 2.314, 7.401], [5.865, 0.489, 15.055], [1.951, 4.423, 12.947], [0.662, 1.818, 6.875], [0.393, 9.435, 6.268], [3.767, 2.085, 8.336], [6.037, 2.273, 5.804], [2.039, 2.406, 6.299], [8.977, 3.139, 8.073], [6.831, 1.205, 8.402], [0.721, 10.414, 11.574], [0.237, 0.528, 5.969], [6.647, 10.227, 7.781], [4.456, 2.57, 5.663], [3.451, 2.866, 6.918], [7.16, 0.368, 16.003], [1.895, 8.942, 5.826], [1.821, 4.733, 11.374], [9.952, 2.892, 6.79], [6.951, 3.549, 5.292], [3.434, 4.455, 7.2], [9.718, 8.455, 5.675], [8.378, 7.651, 6.21], [4.702, 3.804, 9.882], [1.733, 3.357, 10.489], [3.227, 8.516, 6.681], [7.206, 9.472, 16.931], [0.504, 5.585, 11.164], [7.261, 2.724, 14.109], [3.613, 6.975, 6.354], [8.785, 5.304, 15.339], [5.641, 5.808, 11.13], [6.135, 9.835, 6.283], [8.774, 6.113, 10.044], [0.512, 7.299, 9.119], [8.533, 0.452, 15.151], [0.296, 9.447, 7.881], [5.799, 5.492, 6.658], [5.429, 5.378, 12.73], [1.294, 9.504, 10.356], [1.434, 0.232, 21.178], [5.269, 8.986, 20.699], [6.856, 5.384, 13.505], [0.066, 0.236, 22.651], [9.659, 8.039, 18.088], [9.272, 1.982, 22.279], [1.434, 7.232, 21.177], [9.272, 8.98, 22.281], [9.52, 0.395, 18.17], [4.477, 9.183, 17.505], [7.084, 8.338, 12.893], [4.444, 3.9, 18.177], [5.314, 7.235, 22.657], [8.004, 7.046, 14.366], [8.126, 0.232, 22.707], [2.835, 3.08, 17.089], [2.546, 1.982, 20.895], [6.21, 3.813, 17.249], [0.787, 2.478, 17.151], [4.232, 0.949, 13.275], [0.067, 7.235, 22.652], [8.126, 3.732, 22.706], [4.019, 8.98, 22.282], [6.683, 7.232, 21.183], [9.119, 6.235, 12.797], [0.019, 5.488, 20.694], [2.791, 0.305, 14.839], [7.794, 1.982, 20.895], [6.885, 7.638, 18.925], [4.036, 6.897, 18.444], [8.529, 4.102, 13.673], [1.434, 3.732, 21.178], [3.003, 8.8, 18.643], [8.126, 7.231, 22.708], [5.315, 0.234, 22.656], [7.795, 5.483, 20.894], [6.87, 3.466, 19.114], [0.862, 0.48, 17.362], [7.797, 8.981, 20.895], [5.315, 3.734, 22.657], [4.018, 5.481, 22.283], [4.738, 3.107, 15.889], [2.898, 1.027, 16.727], [4.019, 1.981, 22.284], [5.735, 7.629, 17.269], [0.481, 6.084, 17.031], [0.02, 8.986, 20.695], [5.268, 5.487, 20.7], [1.552, 7.266, 19.116], [0.066, 3.733, 22.65], [2.874, 3.733, 22.706], [8.855, 3.574, 17.551], [7.097, 1.715, 17.0], [8.262, 1.99, 18.691], [1.968, 4.346, 15.71], [6.684, 0.231, 21.184], [1.867, 0.049, 19.048], [7.143, 0.328, 19.21], [6.222, 5.681, 16.917], [2.874, 0.232, 22.706], [5.346, 2.379, 14.171], [0.019, 1.987, 20.693], [2.548, 8.982, 20.891], [0.85, 0.01, 15.285], [9.27, 5.482, 22.28], [6.683, 3.732, 21.183], [5.268, 1.987, 20.699], [10.272, 4.358, 16.468], [10.034, 9.895, 12.566], [2.873, 7.232, 22.705], [8.192, 9.17, 18.666], [2.546, 5.482, 20.893], [10.444, 3.516, 14.458], [2.125, 4.042, 18.825], [9.81, 9.872, 14.484], [1.536, 8.723, 17.176], [5.124, 8.383, 13.582], [6.225, 7.728, 15.238], [3.561, 5.257, 19.1], [9.43, 8.192, 14.92], [3.604, 9.069, 14.598], [7.875, 9.766, 11.532], [4.488, 6.533, 13.322]]}, "structure_after_r2SCAN": {"cell_angstrom": [10.5, 10.5, 28.0], "elements": "O O Si Si O O O O O Si O O O Si Si Si O O Si O Si O O Si O Si O Si O O O O O O O Si Si O Si O Si Si Si O O O Si Si O Si O O O O Si O O Si O O O O O O Si O O O O O Si O Hf O O O O Hf Hf Hf O O O O O Hf O Hf O Hf O O O O Hf Hf O O Hf O O O Hf Hf Hf O O O O Hf O O Hf O O Hf Hf O O O O O O O O Hf O Hf O O O O Hf O O O Hf Hf O Hf O O Hf O O O Ga O Sn O Ga O O Sn O", "tags": "01011100010100111110101100111011011000000010000101000001101110110101001122121222111121212111222212121112122211222112112212211112111212212221121211111111111", "positions_angstrom": [[4.548, 9.423, 6.334], [9.86, 3.522, 9.368], [1.286, 8.733, 8.943], [0.563, 2.523, 9.816], [2.592, 2.566, 14.572], [3.716, 1.508, 10.872], [8.358, 1.677, 8.504], [8.595, 7.397, 7.797], [8.01, 4.345, 7.609], [4.513, 5.454, 10.11], [7.079, 8.586, 5.844], [0.173, 1.4, 10.928], [4.397, 6.359, 8.72], [4.321, 5.8, 7.224], [3.687, 0.445, 12.095], [1.626, 3.849, 14.397], [9.032, 8.873, 9.916], [8.993, 4.238, 11.95], [9.449, 5.749, 11.613], [0.946, 1.65, 8.486], [9.365, 7.397, 9.213], [2.76, 8.645, 8.255], [5.988, 1.438, 9.757], [0.658, 8.137, 17.741], [8.089, 6.135, 5.618], [7.242, 4.876, 6.264], [4.489, 9.555, 11.934], [4.561, 2.279, 9.731], [4.838, 4.11, 12.87], [6.336, 0.711, 5.362], [2.073, 0.259, 12.468], [3.078, 5.627, 10.819], [6.229, 2.314, 7.401], [5.704, 1.055, 15.445], [1.946, 4.457, 12.943], [0.662, 1.818, 6.875], [0.393, 9.435, 6.268], [3.767, 2.085, 8.336], [6.037, 2.273, 5.804], [2.039, 2.406, 6.299], [8.977, 3.139, 8.073], [6.831, 1.205, 8.402], [0.791, 10.538, 11.521], [0.237, 0.528, 5.969], [6.647, 10.227, 7.781], [4.456, 2.57, 5.663], [3.451, 2.866, 6.918], [7.138, 0.996, 16.191], [1.895, 8.942, 5.826], [1.81, 4.828, 11.39], [9.952, 2.892, 6.79], [6.951, 3.549, 5.292], [3.434, 4.455, 7.2], [9.718, 8.455, 5.675], [8.378, 7.651, 6.21], [4.819, 3.868, 9.836], [1.684, 3.485, 10.454], [3.227, 8.516, 6.681], [7.23, 10.079, 17.071], [0.532, 5.786, 11.288], [7.144, 2.945, 14.006], [3.613, 6.975, 6.354], [8.788, 5.478, 15.519], [5.667, 5.948, 11.136], [6.135, 9.835, 6.283], [8.762, 6.29, 10.217], [0.512, 7.299, 9.119], [8.422, 0.935, 15.145], [0.296, 9.447, 7.881], [5.799, 5.492, 6.658], [5.448, 5.589, 12.752], [1.281, 9.52, 10.358], [1.262, 0.874, 21.232], [5.097, 9.629, 20.752], [6.853, 5.626, 13.607], [-0.106, 0.878, 22.704], [9.738, 8.857, 17.901], [9.099, 2.624, 22.332], [1.261, 7.874, 21.23], [9.099, 9.623, 22.334], [9.482, 1.048, 18.249], [4.516, 9.805, 17.585], [6.967, 8.383, 12.908], [4.389, 4.618, 18.236], [5.142, 7.877, 22.71], [7.88, 7.144, 14.707], [7.954, 0.874, 22.76], [2.896, 3.554, 17.166], [2.374, 2.624, 20.948], [6.085, 4.482, 17.349], [0.941, 2.907, 17.116], [4.237, 1.119, 13.444], [-0.105, 7.877, 22.705], [7.954, 4.375, 22.759], [3.846, 9.623, 22.335], [6.511, 7.875, 21.236], [9.094, 6.635, 12.928], [-0.153, 6.13, 20.747], [2.866, 0.582, 15.146], [7.622, 2.625, 20.948], [6.901, 8.257, 18.997], [4.03, 7.523, 18.493], [8.553, 4.234, 13.873], [1.262, 4.375, 21.231], [3.06, 9.431, 18.77], [7.953, 7.874, 22.761], [5.142, 0.876, 22.709], [7.623, 6.126, 20.947], [6.887, 4.148, 19.126], [0.81, 0.977, 17.496], [7.625, 9.624, 20.948], [5.143, 4.376, 22.711], [3.846, 6.124, 22.337], [4.736, 3.691, 15.966], [2.976, 1.451, 16.942], [3.847, 2.623, 22.337], [5.754, 8.264, 17.383], [0.516, 6.779, 16.931], [-0.153, 9.629, 20.748], [5.096, 6.129, 20.753], [1.494, 7.921, 19.149], [-0.106, 4.376, 22.703], [2.701, 4.375, 22.759], [9.453, 4.169, 18.139], [7.292, 2.474, 17.034], [8.32, 2.688, 18.89], [2.027, 4.778, 15.715], [6.511, 0.874, 21.237], [1.777, 0.634, 19.163], [7.138, 0.953, 19.284], [6.428, 6.328, 16.856], [2.702, 0.874, 22.759], [5.197, 2.724, 14.301], [-0.153, 2.629, 20.746], [2.375, 9.625, 20.944], [0.83, 0.471, 15.358], [9.098, 6.124, 22.333], [6.51, 4.375, 21.236], [5.095, 2.63, 20.753], [10.495, 4.864, 16.697], [10.061, 9.987, 12.542], [2.701, 7.874, 22.758], [8.242, 9.816, 18.834], [2.374, 6.125, 20.946], [10.494, 3.74, 14.623], [1.95, 4.719, 18.69], [9.746, 10.247, 14.844], [1.697, 9.345, 17.194], [4.91, 8.583, 13.675], [6.16, 8.256, 15.229], [3.306, 5.923, 19.084], [9.174, 8.579, 14.881], [3.427, 9.254, 14.715], [8.42, 9.068, 11.824], [4.458, 6.722, 13.325]]}, "run_times": ["melt and quench of 2 cells with the learned potential PET-MAD, 64 runs (155 atoms): 1,915 to 4,981 s each on 4 vCPUs (AMD EPYC, Intel Xeon).", "r²SCAN relaxation, 128 runs (155 atoms): 108 to 999 s each on 16 vCPUs (AMD EPYC, Intel Xeon).", "HSE06 single point, 4 runs (155 atoms): 549 to 798 s each on 16 vCPUs (AMD EPYC, Intel Xeon)."]}